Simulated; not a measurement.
{"formula": "SbO2(OH)", "space_group": "Fdd2", "property": "spin–orbit splittings at the band edges", "method": {"name": "r²SCAN with spin–orbit coupling", "program": "dft", "known_error": "In our tests on 11 semiconductors with no atom heavier than tellurium, r²SCAN's split-off energies were typically 5% under the measured ones (in Carrier and Wei, arXiv:cond-mat/0403409), while its gaps are usually too narrow, and its spin splittings have had only one test against measurement (Sakano et al., arXiv:1205.3005)."}, "notes": ["The bands, and so the gap, were made self-consistent with spin–orbit coupling, with no atom moved.", "Coordinates of k are in the reciprocal axes of the conventional cell.", "The remaining notes are on the crystal's structure and ground state.", "The gap in r²SCAN is typically 20 to 30% too narrow, by our tests."], "structure": {"cell": {"a": 9.899, "b": 10.651, "c": 10.633}, "sites": [["Sb", "16b", 0.1246, 0.1249, 0], ["O", "8a", 0, 0, 0.0589], ["O", "8a", 0, 0, 0.6858], ["O", "16b", 0.0048, 0.3133, 0.3781], ["O", "16b", 0.0361, 0.2549, 0.1206], ["H", "16b", 0.0326, 0.1996, 0.5741]], "relaxed_in": "r²SCAN", "starting_structure": "a calculated one from the Materials Project"}, "values": {"r²SCAN_gap_without_the_coupling_eV": 2.16, "r²SCAN_gap_with_the_coupling_eV": 2.17, "valence_top_at": "near k = (0.02, 0.65, 0.65)", "conduction_bottom_at": "Γ", "valence_spin_splitting_meV": 1, "conduction_spin_splitting_meV": 0, "conduction_spin_splitting_coefficient_α_eV_Å": "under 0.05"}, "ground_state": {"method": "r²SCAN", "program": "dft", "energy_above_hull_meV_per_atom": 25, "magnetic_order": "none"}, "notes_on_the_results": {"notes": ["Without the coupling, neither edge is a threefold level that lies clear of the other bands, so no split-off energy is given.", "Spins at the valence edge: the band's two branches lie 1.3 meV apart. The edge is a valley away from the k-points at which time reversal makes them meet, so it has no linear coefficient.", "Spins at the conduction edge: the band's two branches lie within 1 meV of each other. Near Γ they have no splitting that is linear in k, or one with a coefficient under 0.05 eV Å.", "The remaining notes are on the crystal's structure and ground state.", "An estimate puts this formula's other structure higher. It rests on a stored DFT result in the DFT code's r²SCAN+D4, shifted by a fit to the scale of the DFT code's r²SCAN. Only the shift depends on a structure that a learned potential relaxed."]}, "run_times": {"this_property": ["r²SCAN+SOC single point with band energies (20 atoms, 45 k-points, with a search for the band edges over many further k-points): 62 s on 16 vCPUs (Intel Xeon)."]}}